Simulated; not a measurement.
{"formula": "CuMg3O4", "space_group": "Pm-3m", "property": "magnetocrystalline anisotropy and orbital moments", "method": {"name": "r²SCAN with spin–orbit coupling, by second variation with a local stand-in for r²SCAN's exchange–correlation kernel in the spins' response", "program": "dft", "known_error": "On 20 ferromagnetic metals in our tests, given their measured structures and orders, it had the measured easy direction for 15 and the anisotropy constant within a factor of two for 10, but another order can reverse its sign."}, "notes": ["These values belong to the calculated collinear order, which may well not be the real one, and another order would have others.", "The finest k-mesh has 3,240 points, with 90 empty bands and a smearing of 0.1 eV.", "An element's sites are numbered as they come in the structure.", "The remaining notes are on the crystal's structure and ground state.", "Without a U, r²SCAN can turn an insulating oxide or halide with moments into a metal.", "r²SCAN can give a metal moments that are too large, or that the real one lacks, and can choose the wrong order."], "caution": "The crystal's structure or ground state is in some doubt; see the notes after the results.", "values": {"anisotropy_constant_MJ_per_m3": null}, "structure": {"cell": {"a": 4.199}, "sites": [["Cu", "1a", 0, 0, 0], ["Mg", "3c", 0, 0.5, 0.5], ["O", "1b", 0.5, 0.5, 0.5], ["O", "3d", 0.5, 0, 0]], "relaxed_in": "r²SCAN", "starting_structure": "a calculated one from the Materials Project"}, "ground_state": {"method": "r²SCAN", "program": "dft", "energy_above_hull_meV_per_atom": 30, "magnetic_order": "antiferromagnetic"}, "notes_on_the_results": {"notes": ["None of the figures below is given as a value, since it is an oxide or a halide that comes out as a metal, which is often false and then spoils the anisotropy.", "Spin–orbit coupling is added to the collinear state by second variation. In r²SCAN the spin moments within atomic spheres are Cu ±0.42; O2 ±0.07 and 0.00 μB.", "The easy axis comes out as c. Spins at right angles to it, along a, cost 0.0082 meV per magnetic atom more, so K = 0.0177 MJ/m³, to within about 0.0037 from the k-points and their smearing. The order has less symmetry than the crystal, and this is for the domain whose spins are reversed by the shortest step along c and kept by that along a.", "Orbital moments within atomic spheres, in second variation, with the spins along c and then along a, and positive where parallel to the atom's spin: Cu 0.034 and 0.037 μB.", "In the calculated order, spins are opposed in 1/3 of the Cu–Cu pairs at 4.20 Å and in 2/3 at 5.94 Å. The real crystal's pattern can be another.", "The remaining notes are on the crystal's structure and ground state.", "In its magnetic order, a distortion strains the crystal by up to 0.3%, which is averaged out in the structure that is given."]}, "run_times": {"this_property": ["r²SCAN single point with force-theorem magnetic anisotropy, 2 runs (16 atoms, 405 k-points, spin-polarised): 16 s and 67 s (3,240-point k-mesh for the non-self-consistent bands) on 16 vCPUs (AMD EPYC).", "pymatgen, Ewald sums of magnetic dipoles: 1 s on 4 vCPUs (Intel Xeon).", "Together these used 22 vCPU-minutes."]}}